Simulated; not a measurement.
{"series": "Guests making the same hops into vacancies of amorphous Ru₇₂B₂₈, in which only the guest changes", "guest": "Ge", "host": "amorphous Ru₇₂B₂₈", "what": "One Ge atom on a site of Ru, hopping into a vacancy of that site's element beside it. A real glass needn't diffuse by vacancies, which can close up, above all when it's warm.", "method": "Plane-wave PAW DFT in our DFT code, in neutral cells at the host's own lattice, with a Gaussian smearing of 0.1 eV and no vibrational terms. r²SCAN relaxed the atoms to about 0.025 eV/Å, and ran climbing-image elastic bands to 0.06, at the one k-point (¼, ¼, ¼) and without the program's default test that a top has only one unstable direction. Its energies are single points with a search for lower electronic states, on a shifted 2×2×2 mesh, with a smooth cutoff centred on 510 eV, and are extrapolated to no smearing. PBEsol and RPBE have the same structures, scaled to the host's volume in that functional, with no relaxation or search of their own, so a very low barrier can come out negative. They start from r²SCAN's state, or for a foreign guest from V to Ni afresh, with a moment on it.", "search": "The learned potential PET-MAD-S 1.6 tried 24 random vacancies, each with up to three of its nearest like atoms. 24 stayed open at both ends of a hop with a barrier, and each took its easiest such hop. r²SCAN ran 12 of them for the host's own atom, and these are among those that it confirmed. So they aren't a fair sample of all its sites, and probably favour that atom over a guest. A guest starts from that atom's band. The potential also relaxed three bowed paths for it, and r²SCAN ran the lowest that went another way, if that was about as low. Other neighbours' hops, and the vacancy's way back round the guest, weren't tried.", "definitions": "The substitution energy is that of exchanging a host atom for the guest, with both elements as reservoirs. It and the binding count from any lower state to which the host relaxed once its atom was put back (host_settled_by_eV). A vacancy's formation energy is against its own element too. The binding is positive where the guest makes the vacancy cheaper to form. The barrier is the path's top over its start. The activation over the host's own atom is the guest's barrier, less that atom's on the same hop and less the binding. An element's reference is its crystal, relaxed in each functional: diamond-type Ge; hexagonal close-packed Ru. A rate is (kT/h) exp(−barrier/kT), with that prefactor assumed, for a guest that is already at the start. It ignores the hop back, and so is no rate of diffusion. Neighbours lie within 0.45 Å of the sum of the two covalent radii. Charges and volumes are Bader's, and are null where the program warned of unstable basins at or beside the guest, and for Be, whose charges proved erratic. Moments are Hirshfeld's, and in a host that is otherwise no magnet a small one on the cell alone may be an artefact. atoms_near lists those within 3.6 Å of the guest, by their x, y and z from it in Å. band is at the one k-point, and gives each image's distance of the guest from its start in Å, and its energy in eV. Of the other bands, an unfinished one was usually stopped as too high, so its top is no saddle, and one to no well ends under 0.05 eV below its top. band's_warnings are the program's own codes. estimated_change_at_a_relaxed_volume_eV comes from the pressures and the bulk modulus, and isn't included in any value.", "lab_check": "This missed its check. In 16 cases in Pd–Cu–Si and Fe–Ni–B glasses, changes between guests in the main method's mean activation over the host's own atom were set against those in measured activation energies of diffusion (as tabulated by Faupel et al., Rev. Mod. Phys., 2003). They were off by a mean of 0.92 eV, or 105% of their measured size, and 20 of the 45 over 0.3 eV had the right sign. No barrier, binding, substitution energy or vacancy's energy was checked by itself.", "known_errors": "Sites differ, and one guest's barriers in one host scatter by a median 60% of their mean. A missed path leaves a barrier too high. Twice as many bowed paths from another seed moved 48 barriers by a mean of 0.000 eV (0.0% of their mean size). Going from the one k-point to the mesh moved 1309 barriers of voids and vacancies by a mean of 0.05 eV (5% of their mean size), and a 3×3×3 mesh then moved 16 voids' barriers by a mean of 0.02 eV (1% of their mean size). VASP's r²SCAN, on the same structures, differed from 23 barriers by a mean of 0.005 eV (0.5% of their mean size). The test of a top's order left 13 voids' barriers unchanged, 12 of them in metallic glasses. Three more, in trial cells of nitrides, gave no comparison, as the repeat found a lower start. No larger cell was tried.", "the_host": {"cells": "3 periodic cells with no surface, chosen from four or five for a low energy and no strong Bragg peak, though so small a cell can be partly ordered or demixed. Learned potentials quenched them from the melt (NEP89, under 1 GPa, at about 10, 40 and 600 K/ps). The learned PET-MAD-S 1.6 annealed each briefly and kept whichever of 270 or more local disturbances, swaps of unlike atoms among them, lowered it, and r²SCAN relaxed it to about zero stress. Such a glass can still settle further, and a deposited film can be more porous, less pure or crystalline.", "atoms_in_a_cell": {"B": 30, "Ru": 78}, "in_r²SCAN_without_spin": {"density_g_cm3": 10.73, "one_cell's_rough_bulk_modulus_GPa": 310, "states_at_the_Fermi_level_per_eV_and_atom": 0.76, "mean_Bader_charges_e": {"B": -0.12, "Ru": 0.05}}}, "over_the_hops": {"on_Ru_sites": {"substitution_energy_eV": {"count": 4, "mean": {"r²SCAN": 0.05, "PBEsol": -0.06, "RPBE": 0.04}, "r²SCAN's_range": [-0.44], "r²SCAN's_standard_error": 0.3, "methods'_agreement_beyond_0.05_eV": {"on_each_member's_sign": {"agree": 4, "disagree": 0}, "on_each_pair's_order": {"agree": 5, "disagree": 0, "too_close_to_tell": 1}}}, "activation_over_the_host's_own_atom_eV": {"count": 2, "mean": {"PBEsol": -0.92}, "r²SCAN's_range": [0.59], "r²SCAN's_standard_error": 1.34, "methods'_agreement_beyond_0.05_eV": {"on_each_member's_sign": {"agree": 2, "disagree": 0}, "on_each_pair's_order": {"agree": 1, "disagree": 0}}}}}, "hops": [{"hop": 1, "cell": 1, "between_sites_of": "Ru", "no_barrier": "The guest hardly rests at its start, as its path rises by under 0.05 eV, on the band or in the single points.", "no_binding": "The pair falls from its start with hardly any barrier, so that is no resting place.", "doubts": ["Some of these results are doubtful; see the notes after them."], "substitution_energy_eV": {"r²SCAN": 0.2, "PBEsol": 0.1, "RPBE": 0.2}, "barrier_of_the_host's_own_atom_eV": {"r²SCAN": 0.53, "PBEsol": 0.41, "RPBE": 0.45}, "vacancy's_formation_energy_with_no_guest_eV": {"r²SCAN": 1.32, "PBEsol": 1.59, "RPBE": 1.26}, "in_r²SCAN": {"with_no_vacancy": {"distance_from_the_site_Å": 0.1, "neighbours": {"B": {"count": 2, "shortest_Å": 2.22, "mean_Å": 2.35}, "Ru": {"count": 8, "shortest_Å": 2.52, "mean_Å": 2.62}}, "charge_e": 0.37, "volume_Å³": 11.9, "moment_μB": 0.0}, "at_the_start": {"neighbours": {"B": {"count": 2, "shortest_Å": 2.14, "mean_Å": 2.24}, "Ru": {"count": 7, "shortest_Å": 2.48, "mean_Å": 2.72}}, "charge_e": 0.4, "volume_Å³": 14.4, "moment_μB": 0.0, "atoms_near": "B 1.41 1.01 1.25; B -0.77 1.95 -1.05; Ru -1.26 -1.90 -0.98; Ru 0.21 0.72 -2.45; Ru -1.81 -1.04 1.60; Ru -2.40 0.51 -1.23; Ru -1.67 1.93 1.13; Ru 1.49 2.38 -0.53; Ru -0.09 0.50 2.92; B -0.33 -2.95 0.58; Ru 2.16 -1.10 2.01; Ru 3.31 0.77 0.16; Ru 0.42 -2.06 -2.92"}}, "notes_on_the_results": {"doubts": ["At the start, a host atom lies over 1 Å from its place in the hop of the host's own atom."]}}, {"hop": 2, "cell": 1, "between_sites_of": "Ru", "no_barrier": "From both sites the guest relaxed to within 1 Å of one place, so it makes no hop between them.", "substitution_energy_eV": {"r²SCAN": -0.44, "PBEsol": -0.54, "RPBE": -0.44}, "barrier_of_the_host's_own_atom_eV": {"r²SCAN": 0.56, "PBEsol": 0.57, "RPBE": 0.46}, "vacancy's_formation_energy_with_no_guest_eV": {"r²SCAN": 1.85, "RPBE": 1.79}, "in_r²SCAN": {"with_no_vacancy": {"distance_from_the_site_Å": 0.2, "neighbours": {"Ru": {"count": 8, "shortest_Å": 2.52, "mean_Å": 2.61}}, "charge_e": 0.3, "volume_Å³": 12.6, "moment_μB": 0.0}, "at_the_start": {"neighbours": {"Ru": {"count": 8, "shortest_Å": 2.47, "mean_Å": 2.7}}, "charge_e": 0.35, "volume_Å³": 13.8, "moment_μB": 0.0, "atoms_near": "Ru 2.13 1.06 -0.70; B -1.16 -1.76 -1.34; Ru 0.19 -1.34 2.12; Ru -1.77 0.61 1.70; B -1.80 -0.14 -1.78; Ru 0.31 -0.43 -2.52; Ru 1.31 1.34 1.80; Ru -1.90 1.79 -0.92; B 2.92 -0.48 0.70; Ru -0.17 3.04 0.30; Ru -2.89 -1.13 -0.21; B 2.30 -0.91 -2.25; B 2.20 -1.95 1.61; Ru -1.21 -3.11 0.38; B -0.35 0.48 3.37; Ru 0.32 2.46 -2.41"}}}, {"hop": 3, "cell": 2, "between_sites_of": "Ru", "doubts": ["Some of these results are doubtful; see the notes after them."], "substitution_energy_eV": {"r²SCAN": -0.4, "PBEsol": -0.55, "RPBE": -0.36}, "activation_over_the_host's_own_atom_eV": {"r²SCAN": 0.59, "PBEsol": 0.51, "RPBE": 0.47}, "barrier_of_the_host's_own_atom_eV": {"r²SCAN": 0.37, "PBEsol": 0.34, "RPBE": 0.35}, "vacancy's_formation_energy_with_no_guest_eV": {"r²SCAN": 1.36, "PBEsol": 1.6, "RPBE": 1.32}, "in_r²SCAN": {"with_no_vacancy": {"distance_from_the_site_Å": 0.0, "neighbours": {"B": {"count": 1, "shortest_Å": 2.39, "mean_Å": 2.39}, "Ru": {"count": 10, "shortest_Å": 2.42, "mean_Å": 2.65}}, "charge_e": 0.31, "volume_Å³": 12.2, "moment_μB": 0.0}, "at_the_start": {"neighbours": {"B": {"count": 1, "shortest_Å": 2.33, "mean_Å": 2.33}, "Ru": {"count": 9, "shortest_Å": 2.47, "mean_Å": 2.68}}, "charge_e": 0.32, "volume_Å³": 13.6, "moment_μB": 0.0, "atoms_near": "B -1.95 0.71 -1.05; Ru 1.52 -0.66 1.83; Ru -0.49 -2.29 1.00; Ru 1.97 0.30 -1.68; Ru -0.32 1.89 -1.86; Ru 1.54 -2.14 -0.61; Ru -2.61 -0.49 0.67; Ru 2.06 1.77 0.47; Ru -1.76 2.09 0.56; Ru 0.32 1.69 2.27; B -1.94 0.91 2.27; B 0.04 0.12 -3.14; B -2.77 -0.79 -1.43; Ru -0.85 -0.57 3.20"}, "at_the_top": {"neighbours": {"B": {"count": 2, "shortest_Å": 2.31, "mean_Å": 2.35}, "Ru": {"count": 8, "shortest_Å": 2.48, "mean_Å": 2.76}}, "charge_e": 0.51, "volume_Å³": 13.1, "moment_μB": 0.0, "atoms_near": "B -2.16 0.80 -0.17; B -1.05 2.13 0.25; Ru 0.27 -2.46 0.19; Ru 2.34 -0.59 0.73; Ru 0.31 -0.90 2.36; B 0.88 1.55 -1.87; B 0.02 0.11 -2.63; Ru -1.75 0.88 1.95; Ru -2.15 -1.53 0.99; Ru -1.35 1.79 -1.90; Ru 2.15 -0.22 -2.04; Ru -2.52 -0.72 -1.61; Ru -0.08 -1.98 -2.44; Ru 2.81 1.72 -0.42; Ru 0.50 3.32 -0.60"}, "moving_most_across_the_top": "the guest", "at_the_end": {"neighbours": {"B": {"count": 1, "shortest_Å": 2.29, "mean_Å": 2.29}, "Ru": {"count": 9, "shortest_Å": 2.42, "mean_Å": 2.76}}, "charge_e": 0.49, "volume_Å³": 12.9, "moment_μB": 0.0}, "jump_Å": 2.33, "neighbours_left_behind": 7, "other_atoms_that_moved_over_1_Å": [], "band": [[0.0, 0.0], [0.0, 0.02], [0.4, 0.24], [0.9, 0.76], [1.3, 1.11], [1.9, 1.27], [2.1, 1.27], [2.3, 1.27]], "moved_with_spin": false, "rise_in_the_cell's_pressure_from_start_to_top_GPa": 0.1, "estimated_change_at_a_relaxed_volume_eV": {"barrier": 0.0}}, "notes_on_the_results": {"doubts": ["The end lies under 0.05 eV below the top, on the band or in the single points, so the guest may fall straight back."]}}, {"hop": 4, "cell": 3, "between_sites_of": "Ru", "substitution_energy_eV": {"PBEsol": 0.77, "RPBE": 0.75}, "activation_over_the_host's_own_atom_eV": {"PBEsol": -2.35, "RPBE": -1.96}, "barrier_of_the_host's_own_atom_eV": {"r²SCAN": 1.7, "PBEsol": 1.74, "RPBE": 1.56}, "vacancy's_formation_energy_with_no_guest_eV": {"r²SCAN": 1.11, "PBEsol": 1.45, "RPBE": 1.13}, "host_settled_by_eV": {"r²SCAN": 0.02}, "in_r²SCAN": {"with_no_vacancy": {"distance_from_the_site_Å": 0.3, "neighbours": {"B": {"count": 2, "shortest_Å": 2.22, "mean_Å": 2.35}, "Ru": {"count": 9, "shortest_Å": 2.44, "mean_Å": 2.64}}, "charge_e": 0.44, "volume_Å³": 11.5, "moment_μB": 0.0}, "at_the_start": {"neighbours": {"B": {"count": 1, "shortest_Å": 2.17, "mean_Å": 2.17}, "Ru": {"count": 8, "shortest_Å": 2.48, "mean_Å": 2.63}}, "charge_e": 0.43, "volume_Å³": 12.1, "moment_μB": 0.0, "atoms_near": "B -0.91 0.76 -1.81; Ru -1.83 -0.33 1.64; Ru 1.35 -1.86 -0.95; Ru -0.08 1.98 1.58; B 0.08 -1.22 2.22; B 1.90 1.38 1.05; Ru 0.46 2.24 -1.20; Ru -0.72 -2.51 0.54; Ru -2.30 -0.92 -1.05; Ru 2.14 -0.65 1.52; B 1.52 -0.32 -2.39; Ru 2.64 0.73 -0.84; B -1.51 2.54 -1.80"}, "at_the_top": {"neighbours": {"B": {"count": 1, "shortest_Å": 2.29, "mean_Å": 2.29}, "Ru": {"count": 8, "shortest_Å": 2.5, "mean_Å": 2.66}}, "charge_e": 0.38, "volume_Å³": 13.1, "moment_μB": 0.0, "atoms_near": "B -0.49 1.04 -1.98; Ru 1.47 -1.88 -0.75; Ru -1.69 -0.40 1.81; Ru 0.08 1.82 1.78; Ru -2.20 -1.03 -0.85; Ru 0.80 2.29 -0.93; B 0.24 -1.22 2.37; B 2.03 1.37 1.17; Ru -0.57 -2.57 0.73; B 1.58 -0.36 -2.24; Ru 2.28 -0.70 1.66; Ru 2.77 0.60 -0.69; B -1.24 2.68 -1.71; B -1.48 -2.91 -1.33"}, "moving_most_across_the_top": "B, 2.3 Å from the guest", "at_the_end": {"neighbours": {"B": {"count": 1, "shortest_Å": 2.24, "mean_Å": 2.24}, "Ru": {"count": 8, "shortest_Å": 2.52, "mean_Å": 2.63}}, "charge_e": 0.35, "volume_Å³": 12.7, "moment_μB": 0.0}, "jump_Å": 2.32, "neighbours_left_behind": 4, "other_atoms_that_moved_over_1_Å": ["B 1.5"], "band": [[0.0, 0.0], [0.1, 0.03], [0.2, 0.14], [0.5, -0.03], [0.6, -0.13], [1.3, 0.08], [1.9, -0.05], [2.0, -0.08], [2.1, -0.22], [2.3, -0.12], [2.3, -0.25]], "moved_with_spin": false, "rise_in_the_cell's_pressure_from_start_to_top_GPa": 0.0, "estimated_change_at_a_relaxed_volume_eV": {"barrier": 0.0}}, "notes_on_the_results": {"doubts": ["At the end, a host atom lies over 1 Å from its place in the hop of the host's own atom."]}}], "run_times": ["r²SCAN relaxations and elastic bands in our DFT code, for a hop into a vacancy, 4 runs (107 atoms): 33 to 49 s each on one H200.", "searches for lower electronic states, and single points in r²SCAN, PBEsol and RPBE, in our DFT code, 4 runs (107 atoms): 2,518 to 3,201 s each on 16 vCPUs (AMD EPYC, Intel Xeon).", "a search for paths on the learned potential PET-MAD-S 1.6, 4 runs (107 atoms): 72 to 902 s each on 4 vCPUs (AMD EPYC).", "r²SCAN relaxations and elastic bands in our DFT code, for a hop into a vacancy, 4 runs (107 atoms): 17 to 49 s each on one H100.", "searches for lower electronic states, and single points in r²SCAN, PBEsol and RPBE, in our DFT code, 10 runs (107 to 108 atoms): 30 to 120 s each on one H100.", "r²SCAN relaxations in our DFT code, of a guest on the host's site, 4 runs (108 atoms): 144 to 366 s each on 8 vCPUs (AMD EPYC 9755, Intel Xeon 6975P-C).", "r²SCAN relaxation of an element's crystal in our DFT code, 2 runs (2 atoms): 7 to 12 s each on 8 vCPUs (AMD EPYC).", "PBEsol relaxation of an element's crystal in our DFT code, 2 runs (2 atoms): 6 to 9 s each on 8 vCPUs (AMD EPYC).", "RPBE relaxation of an element's crystal in our DFT code, 2 runs (2 atoms): 7 to 8 s each on 8 vCPUs (AMD EPYC).", "searches for lower electronic states, and single points in r²SCAN, PBEsol and RPBE, in our DFT code, 2 runs (108 atoms): 33 to 41 s each on one H200."]}